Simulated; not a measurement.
{"series": "H2O2*, on the clean faces of conductors", "what_changes": "the face", "about": "These values are gathered from the members' own records, and the series may have further members that aren't given here. A pair of members is compared in the methods that have both. The methods disagree on it if two put it in opposite orders, each by more than any stated margin, and it's otherwise too close to tell if one is within that margin. Signs are counted likewise. A percentage is null where the mean size is within the margin. Agreement between methods doesn't show that they're right.", "quantities": [{"quantity": "the energy of H2O2(g) → H2O2*, in eV", "methods_and_checks": ["Plane-wave PAW DFT. rev-vdW-DF2 made the structures and vibrations, from starts that learned potentials proposed, and r²SCAN+rVV10, optB88-vdW and RPBE are single points on those structures. optB88-vdW is close kin to rev-vdW-DF2, so their agreement shows little, and RPBE has no dispersion, so it binds large fragments too weakly. A star marks what is adsorbed. Each fragment is alone in its cell on a clean face, where a film that grows is crowded and rough. Energies are electronic, with no zero-point energy unless they say so. Against 9 binding energies of H, O and small molecules on Ru, Rh and Ir, derived from measurements, the mean absolute error was 0.33 eV (29% of the mean size) in rev-vdW-DF2, 0.49 (43%) in r²SCAN+rVV10, 0.33 (29%) in optB88-vdW and 0.29 (25%) in RPBE. In rev-vdW-DF2, all of them were too strong. RPBE's error is mostly that of NH₃ and two alkanes, which it binds too weakly or not at all. In rev-vdW-DF2, 7 differences between them of over 0.2 eV (0.61 on average) were 25% off, and 100% had the right sign. So rev-vdW-DF2 missed our pass mark (0.2 eV and 25%, with differences under 50% off and 85% right in sign). Trends between faces are barely tested. No measured case had a halogen, a precursor or a large ligand, or was on Mo or a compound."], "members": [{"member": "Co(0001)", "note": "In DFT 1 of its 4 starts didn't stay whole, and the lowest of those became 2 OH*, so this minimum may be a high and short-lived one, whose energy is no guide to how strongly the face binds it.", "rev-vdW-DF2": -0.57, "r²SCAN+rVV10": -0.68, "optB88-vdW": -0.6, "RPBE": -0.05}, {"member": "Cu(111)", "rev-vdW-DF2": -0.38, "r²SCAN+rVV10": -0.54, "optB88-vdW": -0.42, "RPBE": 0.07}, {"member": "Ir(111)", "rev-vdW-DF2": -0.66, "r²SCAN+rVV10": -0.84, "optB88-vdW": -0.66, "RPBE": -0.08}, {"member": "Ni(111)", "rev-vdW-DF2": -0.56, "r²SCAN+rVV10": -0.72, "optB88-vdW": -0.6, "RPBE": -0.04}, {"member": "Pt(111)", "note": "In DFT 1 of its 5 starts didn't stay whole, and the lowest of those became 2 OH*, so this minimum may be a high and short-lived one, whose energy is no guide to how strongly the face binds it.", "rev-vdW-DF2": -0.5, "r²SCAN+rVV10": -0.66, "optB88-vdW": -0.52, "RPBE": 0.05}, {"member": "Rh(111)", "note": "In DFT 1 of its 3 starts didn't stay whole, and the lowest of those became 2 OH*, so this minimum may be a high and short-lived one, whose energy is no guide to how strongly the face binds it.", "rev-vdW-DF2": -0.63, "r²SCAN+rVV10": -0.79, "optB88-vdW": -0.66, "RPBE": -0.07}], "agreement": {"margin": 0.05, "all methods but RPBE": {"on_each_member's_sign": {"agree": 6, "disagree": 0}, "on_each_pair's_order": {"agree": 12, "disagree": 0, "too_close_to_tell": 3}}, "all methods": {"on_each_member's_sign": {"agree": 2, "disagree": 1, "too_close_to_tell": 3}, "on_each_pair's_order": {"agree": 7, "disagree": 0, "too_close_to_tell": 8}}, "r²SCAN+rVV10 against rev-vdW-DF2": {"on_each_member's_sign": {"agree": 6, "disagree": 0}, "on_each_pair's_order": {"agree": 12, "disagree": 0, "too_close_to_tell": 3}, "mean_difference": -0.155, "mean_absolute_difference_as_percent_of_the_mean_size": 28.2, "mean_absolute_difference_in_changes_between_members_as_percent_of_their_mean_size": 19.4}, "optB88-vdW against rev-vdW-DF2": {"on_each_member's_sign": {"agree": 6, "disagree": 0}, "on_each_pair's_order": {"agree": 13, "disagree": 0, "too_close_to_tell": 2}, "mean_difference": -0.0267, "mean_absolute_difference_as_percent_of_the_mean_size": 4.8, "mean_absolute_difference_in_changes_between_members_as_percent_of_their_mean_size": 14.4}, "RPBE against rev-vdW-DF2": {"on_each_member's_sign": {"agree": 2, "disagree": 1, "too_close_to_tell": 3}, "on_each_pair's_order": {"agree": 8, "disagree": 0, "too_close_to_tell": 7}, "mean_difference": 0.53, "mean_absolute_difference_as_percent_of_the_mean_size": 96.4, "mean_absolute_difference_in_changes_between_members_as_percent_of_their_mean_size": 44.4}}}]}